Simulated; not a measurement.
{"material": "amorphous Ta₀.₇La₀.₃O₂.₂ on monolayer MoSe₂", "family": "amorphous insulators on monolayer channels", "design": {"channel": "MoSe2", "host": "Ta", "guest": "La", "share": 0.3, "nitrogen": 0}, "what": "one cell of amorphous Ta₀.₇La₀.₃O₂.₂", "formula": "La9Ta21O66", "method": "Quenched from the melt with the learned potential PET-MAD, which also gave the vibrations, and relaxed with its cell in r²SCAN (our DFT code). The gap with vibrations is from one snapshot, so its difference from the gap at rest is noisy. A gap is at Γ. It passes over one filled level for every 20 anions, and up to as many empty ones that are spread over fewer than ten atoms. The optical permittivity is from r²SCAN in VASP.", "check_against_measurements": {"summary": "This method failed its check, against 20 barriers for holes by photoemission on MoS₂ and WS₂ of one or more layers. A change of insulator was 1.31 eV off (root mean square), where 0.5 was allowed and predicting no change gives 1.28. The values were 1.0 eV off, and the worst, one each of TiO₂ and ZnO, 2.5 eV. Three changes of channel on silica were 0.95 eV off, against 0.57. Six conduction edges by internal photoemission were from 0.4 eV too low to 1.4 eV too high. These figures are from before hydrogen was tethered to the anions in the melt. The channel's gap, which the barrier for electrons subtracts, is unchecked, as are the density, the permittivity and the bonds.", "properties": {}}, "caveats": ["By our own rule, a cell is partly crystallised if its cations' strongest Bragg peak is over half a perfect crystal's. Glassy ones have 0.15 to 0.4 of it, and some lie between.", "The hybrid's gaps of these glasses can miss those of real films by about 2 eV either way. Silica's is 9.9 eV against a measured 8.9 (Afanas'ev and Stesmans, 2000)."], "quench_ps": 14.1, "partly_crystallised": false, "density_g_cm3": 7.383, "optical_permittivity_zz": 4.192, "gap_ev": {"r2scan": 4.041, "hse06": 5.119, "dielectric_dependent_pbe0": 5.782, "dielectric_dependent_pbe0_with_vibrations": 5.364}, "cations": {"La": {"anions_around": 7.556, "median_bond_angstrom": 2.489}, "Ta": {"anions_around": 5.762, "median_bond_angstrom": 1.976}}, "largest_force_left_ev_angstrom": 0.016, "structure_from_learned_potential": {"lattice_angstrom": [[11.104, 0.0, 0.0], [0.0, 11.104, 0.0], [0.0, 0.0, 11.104]], "sites_fractional": [["O", 0.1515, 0.1759, 0.2281], ["O", 0.3811, 0.1367, 0.2841], ["La", 0.3938, 0.5306, 0.8273], ["La", 0.7863, 0.2902, 0.4589], ["O", 0.5387, 0.6573, 0.7196], ["O", 0.7447, 0.618, 0.8429], ["O", 0.6887, 0.9071, 0.6201], ["O", 0.4386, 0.9214, 0.1351], ["Ta", 0.3147, 0.2228, 0.9383], ["La", 0.3215, 0.344, 0.2385], ["O", 0.7948, 0.3382, 0.8376], ["Ta", 0.9896, 0.2834, 0.2411], ["O", 0.3429, 0.4753, 0.4142], ["La", 0.5327, 0.0443, 0.6779], ["O", 0.1908, 0.6721, 0.4702], ["O", 0.0785, 0.9266, 0.8488], ["Ta", 0.1457, 0.7532, 0.1785], ["O", 0.6704, 0.4769, 0.3673], ["O", 0.132, 0.4258, 0.3096], ["O", 0.313, 0.6479, 0.6727], ["Ta", 0.2376, 0.972, 0.7865], ["O", 0.5892, 0.9753, 0.2927], ["O", 0.7312, 0.3227, 0.0582], ["Ta", 0.1762, 0.4992, 0.4565], ["Ta", 0.994, 0.8248, 0.7281], ["O", 0.4996, 0.4381, 0.1807], ["La", 0.9676, 0.4569, 0.7084], ["O", 0.2001, 0.3893, 0.5924], ["O", 0.9055, 0.1553, 0.1883], ["O", 0.8642, 0.0994, 0.9276], ["O", 0.5728, 0.7418, 0.2918], ["O", 0.157, 0.8608, 0.6538], ["La", 0.5317, 0.5683, 0.505], ["Ta", 0.6795, 0.743, 0.7255], ["Ta", 0.6581, 0.4142, 0.208], ["O", 0.6397, 0.8128, 0.0617], ["O", 0.7204, 0.6767, 0.5769], ["Ta", 0.7187, 0.8452, 0.2201], ["O", 0.9341, 0.7898, 0.5624], ["O", 0.1634, 0.5995, 0.0813], ["Ta", 0.4876, 0.8366, 0.9776], ["Ta", 0.7279, 0.1802, 0.9565], ["Ta", 0.741, 0.4724, 0.9408], ["Ta", 0.8298, 0.9299, 0.5298], ["O", 0.3265, 0.3246, 0.7932], ["O", 0.3154, 0.7312, 0.2359], ["O", 0.952, 0.998, 0.6442], ["O", 0.9247, 0.5146, 0.9675], ["O", 0.2626, 0.3674, 0.0203], ["O", 0.8329, 0.8297, 0.7993], ["O", 0.0402, 0.6986, 0.2862], ["O", 0.4318, 0.7563, 0.4724], ["O", 0.0662, 0.0021, 0.4214], ["O", 0.9919, 0.2427, 0.4085], ["Ta", 0.2908, 0.7721, 0.5718], ["La", 0.0218, 0.0298, 0.0606], ["O", 0.0477, 0.8076, 0.052], ["O", 0.5871, 0.4328, 0.876], ["Ta", 0.2801, 0.2382, 0.6405], ["O", 0.0043, 0.5117, 0.51], ["O", 0.6388, 0.0814, 0.0608], ["O", 0.0389, 0.3306, 0.078], ["O", 0.5754, 0.868, 0.8308], ["O", 0.3562, 0.1116, 0.7906], ["O", 0.843, 0.0871, 0.4739], ["O", 0.1672, 0.9291, 0.2136], ["O", 0.8552, 0.3896, 0.2657], ["O", 0.4401, 0.6828, 0.9716], ["O", 0.6155, 0.1852, 0.827], ["O", 0.6158, 0.2392, 0.2578], ["O", 0.1569, 0.1174, 0.6863], ["O", 0.4282, 0.1861, 0.0565], ["O", 0.3303, 0.9008, 0.9079], ["O", 0.3612, 0.9138, 0.6659], ["O", 0.1886, 0.1176, 0.9455], ["Ta", 0.526, 0.105, 0.1978], ["Ta", 0.2054, 0.0514, 0.3398], ["O", 0.9508, 0.2582, 0.6289], ["O", 0.6998, 0.54, 0.0908], ["O", 0.8373, 0.9194, 0.1293], ["Ta", 0.4329, 0.8336, 0.2962], ["O", 0.3261, 0.9367, 0.3975], ["Ta", 0.0273, 0.1314, 0.5487], ["Ta", 0.0936, 0.4693, 0.9999], ["O", 0.4163, 0.192, 0.5701], ["La", 0.8598, 0.7379, 0.0002], ["O", 0.1997, 0.1735, 0.48], ["O", 0.7519, 0.4299, 0.6224], ["O", 0.8016, 0.7, 0.2114], ["O", 0.5052, 0.42, 0.6561], ["La", 0.8687, 0.639, 0.4035], ["O", 0.0151, 0.6695, 0.7728], ["O", 0.1347, 0.4611, 0.8415], ["O", 0.6524, 0.213, 0.6025], ["Ta", 0.642, 0.3396, 0.714], ["O", 0.7935, 0.8549, 0.3826]]}, "structure_after_r2scan": {"lattice_angstrom": [[11.08, -0.12, -0.073], [-0.12, 11.108, -0.057], [-0.073, -0.057, 11.16]], "sites_fractional": [["O", 0.1467, 0.1736, 0.2308], ["O", 0.3777, 0.1297, 0.2856], ["La", 0.3895, 0.5353, 0.8175], ["La", 0.7892, 0.2925, 0.4629], ["O", 0.5388, 0.6568, 0.717], ["O", 0.742, 0.6184, 0.8479], ["O", 0.6909, 0.906, 0.6274], ["O", 0.4385, 0.9264, 0.133], ["Ta", 0.317, 0.2271, 0.9388], ["La", 0.3212, 0.3412, 0.239], ["O", 0.7924, 0.3369, 0.8386], ["Ta", 0.9877, 0.2804, 0.2412], ["O", 0.3448, 0.4771, 0.4118], ["La", 0.5363, 0.0428, 0.68], ["O", 0.1909, 0.6725, 0.4579], ["O", 0.086, 0.9269, 0.8467], ["Ta", 0.1438, 0.7557, 0.1739], ["O", 0.6752, 0.4797, 0.3693], ["O", 0.1319, 0.4209, 0.3119], ["O", 0.3153, 0.6495, 0.6559], ["Ta", 0.2428, 0.9729, 0.781], ["O", 0.5842, 0.9739, 0.2953], ["O", 0.7255, 0.3211, 0.0569], ["Ta", 0.1784, 0.4973, 0.4569], ["Ta", 0.9982, 0.8228, 0.7298], ["O", 0.5011, 0.438, 0.1866], ["La", 0.9709, 0.4582, 0.711], ["O", 0.2073, 0.3901, 0.5922], ["O", 0.9023, 0.1544, 0.1787], ["O", 0.8601, 0.097, 0.9265], ["O", 0.567, 0.7403, 0.2893], ["O", 0.1602, 0.8585, 0.652], ["La", 0.5318, 0.5719, 0.5042], ["Ta", 0.682, 0.7424, 0.7304], ["Ta", 0.6601, 0.4129, 0.2108], ["O", 0.6383, 0.8101, 0.0649], ["O", 0.7243, 0.6781, 0.5818], ["Ta", 0.7161, 0.8455, 0.2248], ["O", 0.936, 0.7918, 0.5632], ["O", 0.1648, 0.6012, 0.0812], ["Ta", 0.4886, 0.8389, 0.9781], ["Ta", 0.7253, 0.1771, 0.9577], ["Ta", 0.7399, 0.469, 0.9408], ["Ta", 0.8298, 0.9289, 0.5351], ["O", 0.3289, 0.3276, 0.7946], ["O", 0.3144, 0.7396, 0.2291], ["O", 0.9571, 0.997, 0.6469], ["O", 0.9276, 0.515, 0.9649], ["O", 0.2636, 0.3692, 0.0227], ["O", 0.8403, 0.8244, 0.8039], ["O", 0.0349, 0.6995, 0.2765], ["O", 0.4374, 0.7625, 0.47], ["O", 0.06, 0.0017, 0.4214], ["O", 0.9881, 0.2387, 0.407], ["Ta", 0.2896, 0.7769, 0.56], ["La", 0.0223, 0.0296, 0.0562], ["O", 0.0477, 0.8076, 0.0448], ["O", 0.5848, 0.4341, 0.8723], ["Ta", 0.2851, 0.2383, 0.6413], ["O", 0.0062, 0.5099, 0.5101], ["O", 0.6338, 0.0783, 0.06], ["O", 0.039, 0.334, 0.0825], ["O", 0.5797, 0.867, 0.834], ["O", 0.3579, 0.1162, 0.79], ["O", 0.8412, 0.0868, 0.4829], ["O", 0.1619, 0.9311, 0.2125], ["O", 0.8527, 0.3833, 0.2672], ["O", 0.4346, 0.6866, 0.9661], ["O", 0.6111, 0.1871, 0.8287], ["O", 0.6154, 0.2379, 0.2576], ["O", 0.1602, 0.1168, 0.6848], ["O", 0.427, 0.1895, 0.0622], ["O", 0.3362, 0.9068, 0.9037], ["O", 0.364, 0.9161, 0.6622], ["O", 0.1876, 0.1255, 0.9463], ["Ta", 0.5211, 0.1027, 0.1959], ["Ta", 0.2007, 0.0497, 0.3417], ["O", 0.9552, 0.2596, 0.6285], ["O", 0.7062, 0.5363, 0.0926], ["O", 0.838, 0.9162, 0.1359], ["Ta", 0.4343, 0.8376, 0.2987], ["O", 0.3142, 0.9288, 0.4023], ["Ta", 0.027, 0.1313, 0.5498], ["Ta", 0.0955, 0.4691, 0.0004], ["O", 0.4168, 0.1865, 0.5698], ["La", 0.8544, 0.7326, 0.0116], ["O", 0.1975, 0.1739, 0.4806], ["O", 0.7524, 0.4304, 0.6261], ["O", 0.7938, 0.6995, 0.2187], ["O", 0.5032, 0.4181, 0.6503], ["La", 0.8728, 0.6421, 0.407], ["O", 0.0243, 0.6665, 0.7633], ["O", 0.1375, 0.4588, 0.843], ["O", 0.6519, 0.213, 0.6031], ["Ta", 0.6389, 0.3405, 0.7131], ["O", 0.7878, 0.8556, 0.3877]]}, "run_times": ["r²SCAN and HSE06 on the channel in our DFT code, 2 runs (3 to 12 atoms): 10 to 58 s each on 16 vCPUs (AMD EPYC).", "melt, quench and vibrations of the glass with PET-MAD, 6 runs (96 atoms): 793 to 2,011 s each on 4 vCPUs (AMD EPYC, Intel Xeon).", "r²SCAN relaxation of the glass in our DFT code, 6 runs (96 atoms): 142 to 574 s each on 16 vCPUs (AMD EPYC, Intel Xeon).", "levels of the glass in our DFT code, once with HSE06 and twice with dielectric-dependent PBE0, 6 runs (96 atoms): 222 to 411 s each on 16 vCPUs (AMD EPYC, Intel Xeon).", "melt and quench of the film with PET-MAD, 16 runs (127 atoms): 1,519 to 6,025 s each on 4 vCPUs (AMD EPYC).", "relaxation of the sheet on the film with PET-MAD and D3, 16 runs (163 atoms): 392 to 1,162 s each on 4 vCPUs (AMD EPYC).", "r²SCAN+rVV10 relaxation of the stack in our DFT code, 16 runs (163 atoms): 99 to 319 s each on 16 vCPUs (AMD EPYC, Intel Xeon)."]}